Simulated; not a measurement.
{"what": "The passage of one Cs atom through monolayer 1T-HfS₂ with two S vacancies, one in each face and as close as they can be.", "series": ["Metals through monolayer 1T-HfS₂ with two S vacancies, one in each face and as close as they can be (the metal changes)", "Cs through openings in monolayer 1T-HfS₂ (the opening changes)", "Cs through sheets with two chalcogen vacancies, one in each face and as close as they can be (the sheet changes)"], "method": "Plane-wave PAW DFT in our DFT code, with a smooth cutoff about 330 eV, Gaussian smearing of 0.01 eV, a dipole correction and a search for lower electronic states at each minimum and top. Structures, and every value that names no other method, are from r²SCAN+rVV10 on Γ alone, at its own lattice constant. The values of HSE06+rVV10, rev-vdW-DF2, RPBE are single points at those structures, and not their own minima or saddles. HSE06's rVV10 has our DFT code's own fitted damping. RPBE has no dispersion. Each value under energies includes the change that r²SCAN+rVV10 gave on a Γ-centred 3×3 k-mesh. The periodic cell is neutral, with one guest, and the sheet free-standing, with no substrate, metal film or field. Energies are static, with no zero-point or thermal terms, and with collinear spin and no spin–orbit coupling.", "search": "The learned potential PET-MAD-S 1.6 proposed the structures: it dropped the atom on up to ten spots of each face (or of one, where they're alike) and put it at 16 random places in the sheet, all within 3.4 Å of the defect's middle, and relaxed 14 ways through, of which 1 had its minima relaxed in DFT. The minima and tops given here were then relaxed in r²SCAN+rVV10, with every atom free and the cell fixed, the tops by a climbing elastic band. The atom was also dropped into the widest channel in r²SCAN+rVV10 itself. The path is the lowest over all those hops, which may be joined through copies by symmetry. Hops that looked far lower than the highest weren't climbed. No path was tried on which the atom stays behind in place of one of the sheet's, so a lower route may exist.", "lab_check": "The barriers are unchecked, as we found no measured one for a metal's passage through a known opening. Against related measurements, mostly on supported sheets or bulk crystals, r²SCAN+rVV10 missed two of our marks. Taking a top under the free atom's energy plus 0.3 eV as passable, it gave 4 of 5 reported outcomes (3 of them inferred with DFT's help), but not the only one that was blocked, Au at bilayer silica. For K on graphene it gave a binding 46% (0.46 eV) stronger, and a height just over 7% lower, than those on graphite, against marks of 25% and 7%. It met our marks on 6 bond lengths in graphene's holes (1.2% off on average; 4 are EXAFS fits of N-doped carbon powders) and on adatoms' sites and magnetism (5 of 6 right, but not Co's site).", "known_errors": "The search can miss a lower path or minimum. A second one, with other random starts and twice the effort, moved 5 of 58 random cases' barriers by over 0.1 eV: one down by 0.4 eV (53%), and four up by 8 to 14%. Another learned potential led DFT to a barrier over 0.1 eV lower in 2 of 27 (by 4 to 5%), and to such a deeper minimum in 1 of 28 (by 7% of its binding). Cells about twice as large moved 10 barriers by 0.05 eV on average (1.5% of their mean, but 45% of the smallest), and their binding energies by up to 7%, though the cases that depend most on the k-mesh weren't among them. In 4 cases VASP, on the same structures, differed by up to 0.02 eV in the barrier (at most 8%) and up to 0.13 eV in the binding energy (29% of that one).", "definitions": "A minimum counts if the guest has pulled none of the sheet's atoms from its place and lies within 4.2 Å of the defect's axis, or else only where no other was found. A landing is the lowest such one that an atom dropped from that side relaxed into, which can lie within the sheet, or at which the proposed paths stopped at over 1.9 Å from the middle on that side, if the way from there has the same top. A barrier is the path's top over that landing, so it leaves out the energy to get away again afterwards. The binding energy is the free atom's and the empty sheet's, less that of the deepest minimum that counts, which needn't lie on the path. A height is over the sheet's middle plane, as that lies about the atom. The solid metal is bcc Cs.", "empty_sheet": {"cell": "Hf16S30", "unstrained_lattice_constant_A": 3.633, "faces_are_alike": true, "widest_straight_channel_radius_to_the_nuclei_A": 2.2, "cell_moment_muB": {"r²SCAN+rVV10": 2.0, "HSE06+rVV10": 2.0, "rev-vdW-DF2": 2.0, "RPBE": 2.0}, "about_the_moments": "On the finer k-mesh r²SCAN+rVV10 gives the cell 1.78 μB, so these moments, and the splitting of any levels, come partly from the coarser one.", "highest_filled_and_lowest_empty_level_from_the_upper_vacuum_eV": {"r²SCAN+rVV10": [-5.05, -4.95], "HSE06+rVV10": [-5.07, -4.81]}, "about": "This is the lowest form that was found from starts near the plain cut. One whose atoms have hopped to other sites could be lower.", "largest_move_as_the_opening_relaxed_A": 0.38}, "free_atom_moment_muB": {"r²SCAN+rVV10": 1.0, "HSE06+rVV10": 1.0, "rev-vdW-DF2": 1.0, "RPBE": 1.0}, "energies": {"barrier_from_above_eV": {"r²SCAN+rVV10": 3.84, "HSE06+rVV10": 3.73, "rev-vdW-DF2": 3.45, "RPBE": 3.95}, "binding_energy_eV": {"r²SCAN+rVV10": 2.88, "HSE06+rVV10": 2.85, "rev-vdW-DF2": 2.66, "RPBE": 2.28}, "top_over_the_free_atom_eV": {"r²SCAN+rVV10": 0.96, "HSE06+rVV10": 0.88, "rev-vdW-DF2": 0.8, "RPBE": 1.67}, "deepest_minimum_over_the_solid_metal_eV": {"r²SCAN+rVV10": -2.1}, "top_over_the_solid_metal_eV": {"r²SCAN+rVV10": 1.73}, "deepest_minimum_over_an_adatom_on_the_perfect_sheet_eV": {"r²SCAN+rVV10": 0.12, "HSE06+rVV10": 0.04, "rev-vdW-DF2": 0.19, "RPBE": 0.19}, "top_over_an_adatom_on_the_perfect_sheet_eV": {"r²SCAN+rVV10": 3.96, "HSE06+rVV10": 3.77, "rev-vdW-DF2": 3.64, "RPBE": 4.14}}, "agreement": {"barrier_from_above": "The 4 functionals span 0.50 eV (13% of r²SCAN+rVV10's value), and agree on the sign.", "binding_energy": "The 4 functionals span 0.60 eV (21% of r²SCAN+rVV10's value), and agree on the sign.", "top_over_the_free_atom": "The 4 functionals span 0.87 eV (91% of r²SCAN+rVV10's value), and agree on the sign."}, "rates": {"about": "log₁₀ of the passages a second of an atom at the upper landing, by Arrhenius's law with an assumed, and not calculated, attempt frequency of 10¹³ per second. It leaves out getting away on the far side, and the atom's leaving by easier ways.", "at_100_C": {"r²SCAN+rVV10": -38.9, "HSE06+rVV10": -37.4, "rev-vdW-DF2": -33.6, "RPBE": -40.3, "spread_in_decades": 6.8}, "at_400_C": {"r²SCAN+rVV10": -15.7, "HSE06+rVV10": -14.9, "rev-vdW-DF2": -12.8, "RPBE": -16.6, "spread_in_decades": 3.7}}, "landing_from_above": {"height_A": 3.57, "nearest_neighbours_A": {"S": [3.66, 3.66], "Hf": [4.15, 4.36, 4.36]}, "guest_hirshfeld_moment_muB": 0.05, "guest_bader_charge_e": 0.87, "largest_move_of_a_sheet_atom_A": 0.19, "cell_moment_muB": {"r²SCAN+rVV10": 1.0, "HSE06+rVV10": 1.0, "rev-vdW-DF2": 1.0, "RPBE": 1.0}, "highest_filled_and_lowest_empty_level_from_the_upper_vacuum_eV": {"r²SCAN+rVV10": [-3.88, -3.77], "HSE06+rVV10": [-3.93, -3.64]}}, "top_of_the_path": {"height_A": 0.04, "nearest_neighbours_A": {"S": [3.07, 3.17, 3.4, 3.42, 3.43, 3.59], "Hf": [3.2, 3.52, 3.6, 3.76, 4.22]}, "guest_hirshfeld_moment_muB": 0.01, "guest_bader_charge_e": 0.73, "sheet_bonds_opened": ["Hf–S from 2.46 to 5.28 Å"], "sheet_bonds_made": ["Hf–S from 4.19 to 2.38 Å"], "largest_move_of_a_sheet_atom_A": 2.51, "cell_moment_muB": {"r²SCAN+rVV10": 1.0, "HSE06+rVV10": 1.0, "rev-vdW-DF2": 1.0, "RPBE": 1.0}, "highest_filled_and_lowest_empty_level_from_the_upper_vacuum_eV": {"r²SCAN+rVV10": [-5.03, -4.84], "HSE06+rVV10": [-5.1, -4.7]}, "energy_of_bending_the_sheet_alone_eV": 2.5}, "path": {"about": "From above to below, in r²SCAN+rVV10, without the finer mesh. Energies count from the landing from above, and the images' include the smearing's entropy.", "steps": [{"minimum_eV": 0.0, "height_A": 3.57, "nearest_neighbours_A": {"S": [3.66, 3.66], "Hf": [4.15, 4.36, 4.36]}}, {"hop": "climbed", "top_eV": 3.74, "images_height_A": [3.57, 3.33, 3.36, 1.77, 0.04, -2.03, -3.26, -3.14, -3.57], "images_eV": [0.0, 0.71, 1.86, 2.63, 3.74, 2.65, 2.29, 1.23, 0.0], "images_cell_moment_muB": [1.0, 1.0, 1.0, 1.0, 1.0, 1.0, 1.0, 1.0, 1.0]}, {"minimum_eV": 0.0, "height_A": -3.57, "nearest_neighbours_A": {"S": [3.66, 3.66], "Hf": [4.15, 4.36, 4.36]}}], "crosses_this_far_from_the_axis_A": 0.8}, "structures": {"about": "Cartesian positions in Å, from r²SCAN+rVV10, of the guest and of 24 of the sheet's atoms about its way.", "cell": [[14.533, 0.0, 0.0], [-7.267, 12.586, 0.0], [0.0, 0.0, 17.0]], "empty": ["Hf -1.06 1.83 0.00", "S -0.89 3.70 1.48", "S -2.76 2.62 -1.48", "Hf 2.77 -4.80 0.00", "Hf 1.06 -1.83 0.00", "S 2.75 -2.62 1.48", "S 0.89 -3.70 -1.48", "Hf 2.98 1.72 -0.24", "S 4.49 0.56 1.36", "S 2.60 -0.50 -1.38", "Hf 0.92 4.74 -0.04", "S 2.73 3.61 1.36", "S 0.87 2.50 -1.38", "Hf 4.57 -1.57 -0.05", "S 4.68 2.70 -1.57", "S -4.68 -2.70 1.57", "Hf -4.57 1.57 0.05", "S -2.60 0.50 1.38", "S -4.49 -0.56 -1.36", "Hf -0.92 -4.74 0.05", "S 0.92 -5.75 1.47", "Hf -2.97 -1.72 0.24", "S -0.87 -2.50 1.38", "S -2.73 -3.61 -1.36"], "landing_from_above": ["Cs 1.44 0.83 3.44", "Hf -0.95 1.75 -0.09", "S -0.84 3.61 1.45", "S -2.76 2.62 -1.45", "Hf 2.75 -4.78 0.03", "Hf 1.04 -1.70 -0.09", "S 2.71 -2.53 1.45", "S 0.89 -3.70 -1.45", "Hf 2.86 1.65 -0.37", "S 4.41 0.56 1.32", "S 2.68 -0.55 -1.55", "Hf 0.92 4.75 -0.08", "S 2.69 3.54 1.32", "S 0.86 2.60 -1.55", "Hf 4.58 -1.58 -0.08", "S 4.67 2.69 -1.56", "S -4.65 -2.69 1.60", "Hf -4.54 1.58 0.07", "S -2.56 0.51 1.38", "S -4.49 -0.55 -1.33", "Hf -0.91 -4.73 0.07", "S 0.92 -5.74 1.52", "Hf -2.95 -1.71 0.25", "S -0.84 -2.47 1.38", "S -2.72 -3.61 -1.33"], "top_of_the_path": ["Cs 0.29 -0.71 0.03", "Hf -1.25 2.10 0.17", "S -0.99 3.89 1.65", "S -2.88 2.74 -1.38", "Hf 2.53 -4.87 0.10", "Hf 2.56 -2.63 -1.85", "S 2.73 -2.46 0.68", "S 0.61 -3.94 -1.49", "Hf 3.08 1.76 -0.48", "S 4.45 0.60 1.20", "S 3.02 -0.26 -1.98", "Hf 0.88 4.77 0.03", "S 2.70 3.49 1.31", "S 0.73 2.42 -1.23", "Hf 4.77 -1.39 -0.31", "S 4.80 2.83 -1.65", "S -4.90 -2.78 1.80", "Hf -4.62 1.59 0.18", "S -2.54 0.53 1.51", "S -4.36 -0.58 -1.13", "Hf -1.02 -4.71 0.32", "S 0.86 -5.79 1.67", "Hf -3.07 -1.84 0.68", "S -1.17 -2.82 1.88", "S -2.79 -3.54 -1.10"]}, "run_times": ["relaxation with r²SCAN+rVV10 in our DFT code (3 atoms): 8 s on 8 vCPUs (AMD EPYC).", "starting structures, relaxed by the learned potential PET-MAD-S 1.6 (46 atoms): 45 s on 4 vCPUs (AMD EPYC).", "r²SCAN+rVV10 relaxations in our DFT code, with searches for lower electronic states, 19 runs (46 to 47 atoms): 131 to 911 s each on 16 vCPUs (AMD EPYC, Intel Xeon).", "a search for resting places and paths, by the learned potential PET-MAD-S 1.6 (47 atoms): 581 s on 8 vCPUs (AMD EPYC).", "r²SCAN+rVV10 climbing elastic band in our DFT code, with a search for lower electronic states at its top (47 atoms): 653 s on 16 vCPUs (AMD EPYC).", "single points in our DFT code, with searches for lower electronic states, by r²SCAN+rVV10, rev-vdW-DF2, RPBE, 4 runs (1 to 47 atoms): 49 to 2,778 s each on 16 vCPUs (AMD EPYC, Intel Xeon).", "HSE06+rVV10 single point in our DFT code, started from r²SCAN+rVV10's, with searches for lower electronic states, 2 runs (47 atoms): 28 to 40 s each on one H100.", "single points in our DFT code, with searches for lower electronic states, by r²SCAN+rVV10 (46 atoms): 151 s on 16 vCPUs (Intel Xeon).", "HSE06+rVV10 single point in our DFT code, started from r²SCAN+rVV10's, with searches for lower electronic states, 2 runs (1 to 46 atoms): 10 to 52 s each on one H200.", "r²SCAN+rVV10 relaxation of the solid metal in our DFT code (1 atoms): 21 s on 8 vCPUs (AMD EPYC)."]}